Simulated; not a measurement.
{"formula": "CoPd2Te4", "space_group": "C2/m", "property": "electric field gradients and quadrupole couplings", "method": {"name": "r²SCAN", "program": "our DFT code", "known_error": "In our tests on 74 crystals, none a known magnet or with a U, 83 quadrupole couplings lay typically 10% from the measured ones, but small ones can be far off, and in four salts with nearly degenerate d orbitals Fe's Mössbauer splittings were mostly 1.6 to 3 times too large."}, "notes": ["The gradients are for atoms at rest. Vzz is the tensor's principal value of largest size. A coupling is the size of eQVzz/h, for the isotope's tabulated quadrupole moment Q (Stone, IAEA, INDC(NDS)-0833, 2021). A site's number counts its element's sites in the structure's order.", "Spin–orbit coupling is left out, which can move the gradients at and beside Te. In our tests it moved some heavy elements' by next to nothing, and Bi's in Bi₂Se₃ by over half.", "The gradient at Pd is what is left of large parts that cancel. In our repeats of gradients over 0.3 × 10²¹ V/m² that passed our other checks, our DFT code's and VASP's sizes differed by over a quarter at 3 of 36 sites of Pd and 12 of 55 of Pt.", "The gradients are those of the magnetic state, whose order, uneven filling of the orbitals or slight distortion can give a site a gradient or an asymmetry that the structure's symmetry forbids. Where it makes a site's atoms differ, the largest is given. An NQR line leaves out the hyperfine field of that order, which would split it.", "The remaining notes are on the crystal's structure and ground state.", "r²SCAN can give a metal moments that are too large, or that the real one lacks, and can choose the wrong order."], "caution": "Some of these results are doubtful; see the notes after them.", "structure": {"cell": {"a": 12.913, "b": 4.116, "c": 6.971, "beta": 121.99}, "sites": [["Co", "2a", 0, 0, 0], ["Pd", "4i", 0.2584, 0, 0.2741], ["Te", "4i", 0.1124, 0, 0.4463], ["Te", "4i", 0.3756, 0, 0.0346]], "relaxed_in": "r²SCAN", "starting_structure": "a calculated one from the Alexandria database"}, "values": {"sites": {"Co": {"Vzz_1e21_V_per_m2": -4.05, "asymmetry": 0.31, "Vzz_axis": "along b", "isotope": "59Co", "quadrupole_coupling_size_MHz": 41.1, "highest_NQR_line_MHz": 8.73}, "Pd": {"Vzz_1e21_V_per_m2": 0.6, "asymmetry": 0.89, "isotope": "105Pd", "quadrupole_coupling_size_MHz": 9.61, "highest_NQR_line_MHz": 2.59}, "Te1": {"Vzz_1e21_V_per_m2": 11.3, "asymmetry": 0.69}, "Te2": {"Vzz_1e21_V_per_m2": -7.12, "asymmetry": 0.47}}}, "ground_state": {"method": "r²SCAN", "program": "our DFT code", "energy_above_hull_meV_per_atom": 59, "magnetic_order": "antiferromagnetic"}, "notes_on_the_results": {"notes": ["By Löwdin's projections, Co's d orbitals hold 7.87 electrons, and dxy + dx²−y² − (dxz + dyz)/2 − dz² is −0.15, with z along the axis of Vzz. These counts move charge from anions to cations, so they compare only between sites with like neighbours, and to about 0.03 electron. A positive imbalance makes Vzz more positive, but uneven p orbitals, which aren't counted, often outweigh it.", "At Pd, Te1 and Te2, a coarser mesh of k-points may change the gradient by up to a quarter, or by 0.04 × 10²¹ V/m² where it is small.", "Where the asymmetry is near 1, Vzz's sign and axis say little."]}, "run_times": {"this_property": ["Our DFT code, r²SCAN single point with electric field gradients, 2 runs (14 atoms, spin-polarised): 81 s (288 k-points) and 2.7 min (735 k-points) on 16 vCPUs (Intel Xeon).", "Our DFT code, r²SCAN single point (14 atoms, 288 k-points, spin-polarised): 81 s on 16 vCPUs (AMD EPYC).", "Together these used 86 vCPU-minutes."]}}